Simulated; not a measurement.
{"molecule": "Ir(thd)(CO)2", "what": "The cross section and rate for the ionisation of dicarbonyl(2,2,6,6-tetramethyl-3,5-heptanedionato)iridium by electrons, with its polarisability, in the gas", "formula": "C13H19IrO4", "ligands": {"thd": "2,2,6,6-tetramethyl-3,5-heptanedionato", "CO": "carbonyl"}, "about": "Each species is calculated as one molecule in vacuum, in its lowest form found. Molecules are chosen to fill series, and some have never been made.", "series": ["The ions of Ir(CO)2X, in the gas", "The ions of Ir(thd)(CO)ₙ, in the gas"], "method": {"structure": "The lowest form found of the neutral, a singlet, from starts that the learned potential OrbMol-v2 proposed. It was relaxed in ωB97X-D3(BJ), in PySCF.", "cross_section": "The binary-encounter-Bethe (BEB) model of Kim and Rudd (Phys. Rev. A 50, 3954), a formula with no fitted constant, on the binding and kinetic energies of Hartree–Fock orbitals from PySCF 2.15.1. Those are in def2-TZVP. The level with the largest share (100%) of the orbital that ωB97X-D3(BJ)'s ion lacks is moved to ωB97M-V's vertical ionisation energy, as is any that lies above that, and the others keep Hartree–Fock's energies, which are often too deep. The rates depend strongly on those levels, so they're rougher than the peak. It's the total over all the ions that a collision gives, but leaves out excitation followed by autoionisation. Orbitals of like energies are listed together. Atoms beyond Ne have that basis uncontracted, and SBKJC core potentials, after Huo and Kim (Chem. Phys. Lett. 319, 576). Ionisation from those cores is left out.", "on_G₀W₀'s_levels": "The same sum, on ωB97X-D3(BJ)'s orbitals in that basis, with their binding energies from PySCF's G₀W₀ (density-fitted, by analytic continuation), and with no level moved. Each estimates a band of the photoelectron spectrum, without spin–orbit coupling, though beyond about 20 eV a real band often breaks up into satellites. Levels that DFT puts deeper than 40 eV only keep DFT's energies, and are marked so. A level's make-up is Löwdin's, in the free atoms' orbitals.", "dipole_and_polarisability": "ωB97M-V without its VV10 term, in PySCF, with all electrons in x2c-TZVPPall and diffuse functions. The polarisability is the electronic part alone, from the dipole in small static fields."}, "checks_against_measurements": ["On 1 measured peak cross section of a transition metal's compound, BEB on Hartree–Fock's levels is off by 0.30 Å² (2.0%), but that is too few to judge. BEB on G₀W₀'s levels is off by 9.7%.", "The rates, and the cross sections away from the peak, aren't checked.", "On 23 measured first photoelectron bands of transition metals' compounds (mostly closed shells), G₀W₀ is off by a mean of 0.25 eV (2.6%) and at most 0.7 eV, which passes the limit of 5% that was set beforehand. Their deeper levels aren't checked.", "On 16 measured polarisabilities (of hydrides, halides, three metallocenes and OsO4), ωB97M-V is off by a mean of 0.31 Å³ (3.6%), which passes the limit of 6% that was set beforehand, as do its trends. It had no case like this one, so this counts as unchecked."], "vertical_ionisation_energy_eV": {"ωB97M-V": 8.05, "PBE0-D3(BJ)": 8.07, "r²SCAN-D4": 7.98, "B2GP-PLYP-D3(BJ)": 8.36}, "Hartree–Fock_orbitals_[binding_eV,kinetic_eV,electrons]": [[9.2, 43.8, 2], [9.5, 49.0, 2, "moved to the ionisation energy"], [10.3, 57.9, 2], [10.6, 48.9, 2], [11.1, 61.3, 2], [11.6, 52.8, 2], [13.0, 36.4, 8], [13.1, 43.7, 2], [14.2, 30.0, 4], [14.3, 35.5, 4], [14.4, 43.1, 2], [14.7, 31.1, 4], [15.3, 38.4, 2], [15.8, 37.6, 4], [16.1, 33.7, 2], [16.2, 28.4, 2], [16.6, 28.6, 4], [16.8, 54.9, 2], [16.9, 31.9, 2], [17.4, 51.1, 6], [17.6, 35.6, 2], [17.9, 51.2, 2], [18.2, 45.3, 2], [19.0, 39.1, 2], [19.4, 51.8, 2], [20.1, 43.2, 2], [20.2, 54.4, 2], [21.8, 67.4, 2], [22.1, 51.9, 2], [22.8, 46.9, 2], [24.4, 45.8, 2], [25.6, 35.0, 8], [28.2, 42.5, 2], [30.4, 37.7, 4], [37.9, 70.0, 4], [40.7, 77.2, 4], [66.5, 59.9, 6], [113.9, 45.7, 2], [306.7, 436.0, 26], [560.6, 794.4, 8]], "BEB_cross_section_Å²": {"10 eV": 0.425, "12 eV": 1.37, "15 eV": 3.93, "20 eV": 11.2, "30 eV": 23.7, "50 eV": 35.1, "70 eV": 38.3, "100 eV": 38.2, "200 eV": 31.4, "500 eV": 18.9, "1000 eV": 11.6}, "its_peak": {"eV": 82, "Å²": 38.6}, "BEB_rate_coefficient_for_Maxwellian_electrons_m³_per_s": {"kT = 2 eV": {"value": 8.2e-16, "with_the_methods'_highest_and_lowest_ionisation_energies": [7.6e-16, 8.4e-16]}, "kT = 3 eV": {"value": 6.3e-15, "with_the_methods'_highest_and_lowest_ionisation_energies": [6e-15, 6.3e-15]}, "kT = 5 eV": {"value": 4.2e-14, "with_the_methods'_highest_and_lowest_ionisation_energies": [4.1e-14, 4.2e-14]}, "kT = 10 eV": {"value": 2.4e-13, "with_the_methods'_highest_and_lowest_ionisation_energies": [2.3e-13, 2.4e-13]}}, "on_G₀W₀'s_levels": {"G₀W₀_levels_[binding_eV,kinetic_eV,electrons,make-up]": [[8.1, 48.3, 2, "75% Ir 5d, 20% Ir 6s"], [8.5, 50.3, 2, "41% C 2p, 36% O 2p"], [8.9, 57.8, 2, "74% Ir 5d"], [9.6, 48.1, 2, "52% Ir 5d, 35% C 2p"], [9.6, 62.9, 2, "51% Ir 5d, 37% O 2p"], [10.1, 57.2, 2, "44% C 2p, 43% O 2p"], [11.5, 48.1, 2, "40% C 2p, 26% O 2p"], [12.0, 36.9, 8, "70% C 2p, 21% H 1s"], [12.9, 42.7, 2, "46% C 2p, 27% O 2p"], [13.1, 37.4, 4, "48% C 2p, 29% H 1s"], [13.2, 33.2, 2, "53% C 2p, 36% H 1s"], [13.3, 29.4, 2, "57% C 2p, 41% H 1s"], [13.5, 32.4, 2, "54% C 2p, 32% H 1s"], [13.9, 29.9, 2, "59% C 2p, 35% H 1s"], [13.9, 36.7, 2, "44% C 2p, 26% H 1s"], [14.3, 39.1, 4, "46% C 2p, 28% O 2p"], [14.8, 32.0, 4, "58% C 2p, 23% H 1s"], [15.3, 29.3, 4, "64% C 2p, 24% H 1s"], [15.3, 53.6, 4, "62% O 2p, 29% C 2p"], [15.4, 38.1, 2, "54% C 2p, 32% O 2p"], [15.6, 47.8, 4, "43% O 2p, 36% C 2p"], [15.8, 50.7, 2, "38% C 2p, 31% O 2p"], [16.0, 37.7, 2, "55% C 2p, 23% O 2p"], [16.2, 49.3, 2, "40% O 2p, 37% C 2p"], [16.9, 35.7, 2, "51% C 2p"], [17.1, 54.5, 2, "44% O 2p, 33% C 2p"], [17.7, 57.5, 2, "49% O 2p"], [17.9, 44.7, 2, "41% C 2p, 23% C 2s"], [18.7, 63.5, 2, "33% O 2p, 26% C 2s"], [19.2, 49.3, 2, "29% C 2p, 29% C 2s"], [19.8, 44.7, 2, "30% C 2p, 25% C 2s"], [21.2, 46.6, 2, "36% C 2p, 32% C 2s"], [22.5, 35.9, 8, "47% C 2s, 32% H 1s"], [23.9, 43.5, 2, "50% C 2s, 33% C 2p"], [26.0, 38.5, 4, "60% C 2s"], [31.8, 70.6, 4, "58% O 2s"], [34.4, 78.4, 4, "57% O 2s"], [58.9, 60.8, 2, "100% Ir 5p", "DFT's"], [60.2, 60.2, 4, "97% Ir 5p", "DFT's"], [102.9, 46.7, 2, "96% Ir 5s", "DFT's"], [280.6, 435.5, 26, "99% C 1s", "DFT's"], [524.2, 793.8, 8, "100% O 1s", "DFT's"]], "BEB_cross_section_Å²": {"10 eV": 0.735, "12 eV": 2.21, "15 eV": 6.22, "20 eV": 15.7, "30 eV": 30.1, "50 eV": 42.3, "70 eV": 45.2, "100 eV": 44.6, "200 eV": 36.0, "500 eV": 21.5, "1000 eV": 13.1}, "its_peak": {"eV": 78, "Å²": 45.4}, "BEB_rate_coefficient_for_Maxwellian_electrons_m³_per_s": {"kT = 2 eV": 1.3e-15, "kT = 3 eV": 9.4e-15, "kT = 5 eV": 5.9e-14, "kT = 10 eV": 3e-13}, "agreement": "Its first level, at 8.12 eV, is 2% below ωB97M-V's vertical ionisation energy without its spin–orbit shift. Its peak is 18% above that on Hartree–Fock's levels, and its rate at kT = 3 eV is 50% above theirs."}, "in_ωB97M-V": {"dipole_moment_D": 4.16, "mean_polarisability_Å³": 31.6}, "atoms_in_ωB97X-D3(BJ)_Å": "Ir 0.000 0.000 0.000; C -3.524 -3.194 -2.892; C -2.468 -2.082 -2.920; C -3.095 -0.799 -3.496; C -1.285 -2.526 -3.801; C -1.907 -1.742 -1.532; O -1.034 -0.809 -1.554; C -2.334 -2.416 -0.379; C -1.865 -2.167 0.920; C -2.386 -2.954 2.130; C -1.180 -3.661 2.777; C -2.988 -1.939 3.121; C -3.448 -3.997 1.765; O -0.985 -1.292 1.224; H -3.880 -3.381 -3.917; H -4.396 -2.915 -2.282; H -3.114 -4.139 -2.505; H -2.353 0.010 -3.553; H -3.479 -0.994 -4.510; H -3.935 -0.455 -2.872; H -0.812 -3.436 -3.398; H -1.641 -2.748 -4.820; H -0.522 -1.737 -3.861; H -3.083 -3.189 -0.500; H -0.410 -2.934 3.074; H -0.724 -4.382 2.079; H -1.506 -4.212 3.674; H -3.844 -1.411 2.672; H -3.343 -2.463 4.022; H -2.240 -1.193 3.422; H -3.775 -4.517 2.678; H -4.338 -3.534 1.310; H -3.056 -4.757 1.071; C 0.871 1.158 -1.145; O 1.398 1.868 -1.874; C 0.920 0.708 1.437; O 1.479 1.133 2.341", "run_times": ["ωB97X-D3(BJ) relaxations of a neutral species, with its vibrations, and its single points in four functionals and with spin–orbit coupling, and its ions at that structure, its Hartree–Fock orbitals and its dipole in small fields, in PySCF (37 atoms): 5,150 s on 32 vCPUs (AMD EPYC).", "ωB97X-D3(BJ) single points of a neutral and its cation, with the neutral's Hartree–Fock orbitals and G0W0 levels, in PySCF (37 atoms): 1,013 s on 32 vCPUs (AMD EPYC)."]}